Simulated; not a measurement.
{"formula": "Mg6Ir", "space_group": "Cmcm", "property": "Bader charges", "method": {"name": "r²SCAN, with Bader's analysis of the density", "program": "our DFT code", "known_error": "In our tests on over 100 crystals, our DFT code's and VASP's mean charges of an element differed by 0.01 e in the median, and by about 0.3 e at most, in perchlorates, where our DFT code's match a calculation with all the electrons."}, "notes": ["A Bader charge is not an oxidation state: in a salt it's usually smaller, and in an alloy it also counts how the atoms share the space.", "Our own script averages the atoms' charges, and gives any maximum of the density on a bond between two like atoms of a non-metal or metalloid to those atoms.", "Electrons between the atoms, as in an electride, count as an atom's unless the density has a maximum there.", "The values leave out spin–orbit coupling."], "caution": "Some of these results are doubtful; see the notes after them.", "values": {"mean_charges_e": {"Mg": null, "Ir": -5.88}, "mean_basin_volumes_Å3": {"Mg": 10.5, "Ir": 65.5}, "electrons_outside_the_atoms_per_formula_unit": null}, "structure": {"cell": {"a": 8.399, "b": 7.372, "c": 9.133}, "sites": [["Mg", "8e", 0.1717, 0, 0], ["Mg", "8f", 0, 0.3333, 0.0862], ["Mg", "8g", 0.1852, 0.7131, 0.25], ["Ir", "4c", 0, 0.0318, 0.25]], "relaxed_in": "r²SCAN", "starting_structure": "a calculated one from the Alexandria database"}, "ground_state": {"method": "r²SCAN", "program": "our DFT code", "energy_above_hull_meV_per_atom": 42, "magnetic_order": "none"}, "notes_on_the_results": {"notes": ["The density has maxima away from the nuclei, whose 1.21 electrons per formula unit belong to no atom.", "Some are so faint that a small change of the density could remove them. Mg has +1.18 e with them and about +0.98 without, so its charge is not settled.", "The basins leave out 9% of the cell, where the density is under 0.001 electrons per bohr³ or belongs to no atom."]}, "run_times": {"this_property": ["Our DFT code, r²SCAN single point with Bader charges (14 atoms, 360 k-points): 22 s on 16 vCPUs (AMD EPYC)."]}}